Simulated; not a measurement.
{"formula": "Hg3Se2S", "space_group": "Cc", "property": "Bader charges", "method": {"name": "r²SCAN+rVV10, with Bader's analysis of the density", "program": "our DFT code", "known_error": "In our tests on over 100 crystals, our DFT code's and VASP's mean charges of an element differed by 0.01 e in the median, and by about 0.3 e at most, in perchlorates, where our DFT code's match a calculation with all the electrons."}, "notes": ["A Bader charge is not an oxidation state: in a salt it's usually smaller, and in an alloy it also counts how the atoms share the space.", "Our own script averages the atoms' charges, and gives any maximum of the density on a bond between two like atoms of a non-metal or metalloid to those atoms.", "Electrons between the atoms, as in an electride, count as an atom's unless the density has a maximum there.", "The values leave out spin–orbit coupling."], "caution": "The crystal's structure or ground state is in some doubt; see the notes after the results.", "values": {"mean_charges_e": {"Hg": 0.48, "Se": -0.43, "S": -0.58}, "mean_basin_volumes_Å3": {"Hg": 26.6, "Se": 30.4, "S": 26.4}}, "structure": {"cell": {"a": 7.42, "b": 12.857, "c": 7.419, "beta": 109.44}, "sites": [["Hg", "4a", 0, 0.0778, 0], ["Hg", "4a", 0.0017, 0.2431, 0.5148], ["Hg", "4a", 0.0131, 0.4165, 0.0179], ["Se", "4a", 0.3795, 0.0848, 0.1369], ["Se", "4a", 0.3805, 0.2529, 0.6354], ["S", "4a", 0.3791, 0.4192, 0.1351]], "relaxed_in": "r²SCAN+rVV10", "starting_structure": "a calculated one from the Alexandria database"}, "ground_state": {"method": "r²SCAN+rVV10", "program": "our DFT code", "energy_above_hull_meV_per_atom": 32, "magnetic_order": "none"}, "notes_on_the_results": {"notes": ["The remaining notes are on the crystal's structure and ground state.", "The ground state's bands, in r²SCAN+rVV10, touch or overlap only slightly, and that functional can close a real gap."]}, "run_times": {"this_property": ["Our DFT code, r²SCAN+rVV10 single point with Bader charges (12 atoms, 288 k-points): 25 s on 16 vCPUs (AMD EPYC)."]}}